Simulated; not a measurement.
{"formula": "Zn2TiON2", "space_group": "Cmc2_1", "property": "large polarons", "method": {"name": "r²SCAN, by Fröhlich's model and Feynman's solution of it, from the band masses, the Born charges and the vibrations at Γ", "program": "dft", "known_error": "In our tests on six simple semiconductors and halides, the electrons' coupling lay within 20% of the value that follows from measurements in five (listed by Devreese, arXiv:cond-mat/0004497) and was half of it in CuCl (whose measured phonon we took from memory), and holes, edges of d or f bands and compounds of Pb, Bi or Po weren't tested."}, "notes": ["Masses are in electron masses, at the polar phonons' energy from each band edge, and α is the Fröhlich coupling. The model leaves out short-range forces, which can trap a carrier whatever its α.", "Here k is in the reciprocal vectors of the cell that is given.", "The remaining notes are on the crystal's structure and ground state.", "The gap in r²SCAN is typically 20 to 30% too narrow, by our tests."], "structure": {"cell": {"a": 9.656, "b": 5.635, "c": 5.343}, "sites": [["Zn", "8b", 0.1786, 0.1464, 0], ["Ti", "4a", 0, 0.3331, 0.4812], ["O", "4a", 0, 0.3497, 0.8424], ["N", "8b", 0.1566, 0.1797, 0.3675]], "relaxed_in": "r²SCAN", "starting_structure": "a calculated one, made by putting other elements into a structure from the Materials Project or the Crystallography Open Database and relaxing it with the learned potential PET-OMat"}, "values": {"electron_frohlich_coupling": 1.57, "electron_polaron_binding_meV": 110, "electron_polaron_mass_m_e": 1.9, "hole_frohlich_coupling": 1.85, "hole_polaron_binding_meV": 129, "hole_polaron_mass_m_e": 2.6, "mean_longitudinal_polar_phonon_meV": 68}, "ground_state": {"method": "r²SCAN", "program": "dft", "energy_above_hull_meV_per_atom": 18, "magnetic_order": "none"}, "notes_on_the_results": {"notes": ["ε∞ is 5.87 and ε₀ is 12.5, and 1/ε∞ − 1/ε₀, as a mean over directions, is 0.0908. The longitudinal polar modes that screen most lie between 24 and 103 meV. One mean stands for them only roughly.", "Electrons, at the zone-boundary point k = (1, 0, 0): the conductivity mass is 1.4, and α uses ⟨√m⟩² = 1.4. Summed over the polar modes, α is 1.57, and with a mean phonon of 68 meV the length √(ħ/2mω) is 6.3 Å. The polaron is bound by 110 meV, and its mass is 1.9. With the band's anisotropy, the coupling adds to the polaron's mass, to first order, as α = 1.76 would in a round band. By direction and band, the masses run from about 0.74 to 2.4 or more, so one mass stands for them only roughly.", "Holes, at a point near k = (1, 0.15, 0): the conductivity mass is 1.7, and α uses ⟨√m⟩² = 1.9. Summed over the polar modes, α is 1.85, and with a mean phonon of 68 meV the length √(ħ/2mω) is 5.4 Å. That is only a few atomic spacings, so the model's values are rough. The polaron is bound by 129 meV, and its mass is 2.6. With the band's anisotropy, the coupling adds to the polaron's mass, to first order, as α = 2.20 would in a round band. By direction and band, the masses run from about 0.91 to 6.5 or more, so one mass stands for them only roughly.", "Each band within 0.12 eV of an edge is calculated out to 0.4 Å⁻¹ from it, and interpolated smoothly between the calculated directions. The conductivity mass is from the carriers' mean squared speed in those bands, by Boltzmann's weights. Their kT is set to two fifths of the phonons' energy, so that a parabolic band's current would be carried at that energy.", "For the coupling and the range of masses, a band is taken as a parabola in each direction, which understates α and the polaron's mass where it flattens further out. Where it doesn't reach the phonons' energy, the parabola is fitted where it comes nearest to that, and is rough. In the coupling, a split-off band counts by its Boltzmann factor at 300 K, or is left out if it's over 0.04 eV away and flat in some direction. A polaron's mass is the conductivity mass times the factor that Feynman's whole solution gives for the ellipsoid that best fits its band."]}, "run_times": {"this_property": ["r²SCAN DFPT Γ-point phonons, permittivity and Born charges with their ground state (12 atoms, 5×5×5 k-mesh, further k-points of its own for the field's response): 55 s on 16 vCPUs (Intel Xeon).", "r²SCAN single point with band energies, 2 runs (12 atoms, 72 k-points): 18 s (bands at 56 k-points) and 27 s (bands at 98 k-points) on 4 vCPUs (Intel Xeon).", "r²SCAN single point with band energies (12 atoms, 72 k-points, bands at 169 k-points): 33 s on 4 vCPUs (Intel Xeon).", "Together these used 20 vCPU-minutes."]}}